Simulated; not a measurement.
{"formula": "Bi2Mo3O12", "space_group": "P2_1/c", "property": "electric field gradients and quadrupole couplings", "method": {"name": "r²SCAN", "program": "dft", "known_error": "In our tests on 74 crystals, 83 quadrupole couplings of various elements lay typically 10% from the measured ones, and within 25% four times in five, though small ones can be far off."}, "notes": ["The gradients are for atoms at rest. Vzz is the tensor's principal value of largest size. A coupling is the size of eQVzz/h, for the isotope's tabulated quadrupole moment Q (Stone, IAEA, INDC(NDS)-0833, 2021, and for Bi arXiv:2503.19488). A site's number counts its element's sites in the structure's order. The gradients are calculated with harder PAW data than usual, which can change the gradients at elements other than Bi by about a tenth.", "Spin–orbit coupling is left out, which can move the gradients at and beside Bi. In our tests it moved some heavy elements' by next to nothing, and Bi's in Bi₂Se₃ by over half.", "The remaining notes are on the crystal's structure and ground state.", "With spin–orbit coupling a gap in r²SCAN is usually too narrow, so it needn't be nearer the real one than the gap without."], "caution": "Some of these results are doubtful; see the notes after them.", "structure": {"cell": {"a": 7.709, "b": 11.463, "c": 11.951, "beta": 114.61}, "sites": [["Bi", "4e", 0.09, 0.1294, 0.4181], ["Bi", "4e", 0.2634, 0.6329, 0.7562], ["Mo", "4e", 0.0435, 0.6139, 0.4191], ["Mo", "4e", 0.2601, 0.1321, 0.8006], ["Mo", "4e", 0.4241, 0.6501, 0.1073], ["O", "4e", 0.0444, 0.2087, 0.8007], ["O", "4e", 0.0606, 0.0542, 0.2394], ["O", "4e", 0.1276, 0.2108, 0.0783], ["O", "4e", 0.1345, 0.5493, 0.5777], ["O", "4e", 0.1564, 0.0584, 0.6603], ["O", "4e", 0.2219, 0.6962, 0.1489], ["O", "4e", 0.2319, 0.7043, 0.4328], ["O", "4e", 0.2962, 0.5606, 0.9791], ["O", "4e", 0.3035, 0.0289, 0.9111], ["O", "4e", 0.3754, 0.2069, 0.4284], ["O", "4e", 0.4568, 0.0503, 0.2799], ["O", "4e", 0.4881, 0.185, 0.7973]], "relaxed_in": "r²SCAN", "starting_structure": "a calculated one from the Materials Project"}, "values": {"sites": {"Bi1": {"Vzz_1e21_V_per_m2": -23.1, "asymmetry": 0.61, "Vzz_axis": "at 46° to its shortest bond (to O)", "isotope": "209Bi", "quadrupole_coupling_size_MHz": 236, "highest_NQR_line_MHz": 38.1}, "Bi2": {"Vzz_1e21_V_per_m2": -34.3, "asymmetry": 0.08, "Vzz_axis": "at 27° to its shortest bond (to O)", "isotope": "209Bi", "quadrupole_coupling_size_MHz": 350, "highest_NQR_line_MHz": 58.2}, "Mo1": {"Vzz_1e21_V_per_m2": -13.8, "asymmetry": 0.75, "isotope": "95Mo", "quadrupole_coupling_size_MHz": 7.35, "highest_NQR_line_MHz": 2.03}, "Mo2": {"Vzz_1e21_V_per_m2": -12.5, "asymmetry": 0.83, "isotope": "95Mo", "quadrupole_coupling_size_MHz": 6.65, "highest_NQR_line_MHz": 1.81}, "Mo3": {"Vzz_1e21_V_per_m2": 13.6, "asymmetry": 0.85, "isotope": "95Mo", "quadrupole_coupling_size_MHz": 7.22, "highest_NQR_line_MHz": 1.96}, "O1": {"Vzz_1e21_V_per_m2": -5.71, "asymmetry": 0.41, "isotope": "17O", "quadrupole_coupling_size_MHz": 3.53, "highest_NQR_line_MHz": 1.03}, "O2": {"Vzz_1e21_V_per_m2": 6.0, "asymmetry": 0.64, "isotope": "17O", "quadrupole_coupling_size_MHz": 3.71, "highest_NQR_line_MHz": 1.04}, "O3": {"Vzz_1e21_V_per_m2": -1.91, "asymmetry": 0.91, "isotope": "17O", "quadrupole_coupling_size_MHz": 1.19, "highest_NQR_line_MHz": 0.318}, "O4": {"Vzz_1e21_V_per_m2": 6.27, "asymmetry": 0.51, "isotope": "17O", "quadrupole_coupling_size_MHz": 3.88, "highest_NQR_line_MHz": 1.11}, "O5": {"Vzz_1e21_V_per_m2": -2.19, "asymmetry": 0.42, "isotope": "17O", "quadrupole_coupling_size_MHz": 1.36, "highest_NQR_line_MHz": 0.394}, "O6": {"Vzz_1e21_V_per_m2": -5.13, "asymmetry": 0.68, "isotope": "17O", "quadrupole_coupling_size_MHz": 3.17, "highest_NQR_line_MHz": 0.885}, "O7": {"Vzz_1e21_V_per_m2": -2.14, "asymmetry": 0.72, "isotope": "17O", "quadrupole_coupling_size_MHz": 1.32, "highest_NQR_line_MHz": 0.367}, "O8": {"Vzz_1e21_V_per_m2": -2.88, "asymmetry": 0.44, "isotope": "17O", "quadrupole_coupling_size_MHz": 1.78, "highest_NQR_line_MHz": 0.516}, "O9": {"Vzz_1e21_V_per_m2": 1.38, "asymmetry": 0.32, "isotope": "17O", "quadrupole_coupling_size_MHz": 0.856, "highest_NQR_line_MHz": 0.252}, "O10": {"Vzz_1e21_V_per_m2": 4.92, "asymmetry": 0.57, "isotope": "17O", "quadrupole_coupling_size_MHz": 3.04, "highest_NQR_line_MHz": 0.864}, "O11": {"Vzz_1e21_V_per_m2": 1.53, "asymmetry": 0.65, "isotope": "17O", "quadrupole_coupling_size_MHz": 0.945, "highest_NQR_line_MHz": 0.265}, "O12": {"Vzz_1e21_V_per_m2": 4.21, "asymmetry": 0.9, "isotope": "17O", "quadrupole_coupling_size_MHz": 2.61, "highest_NQR_line_MHz": 0.701}}}, "ground_state": {"method": "r²SCAN", "program": "dft", "energy_above_hull_meV_per_atom": 0, "magnetic_order": "none"}, "notes_on_the_results": {"notes": ["By Löwdin's projections, Bi1's p orbital along the axis of Vzz holds 0.54 electrons, and the two across it 0.47 each on average; Bi2's p orbital along the axis of Vzz holds 0.56 electrons, and the two across it 0.47 each on average. These counts move charge from anions to cations, so they compare only between sites with like neighbours, and to about 0.03 electron. In our tests an imbalance of under 0.2 electron followed the gradient poorly.", "Where the asymmetry is near 1, Vzz's sign and axis say little.", "The remaining notes are on the crystal's structure and ground state.", "The ground state's band edges weren't searched for again with spin–orbit coupling, so its gap with that may be too wide.", "Without spin–orbit coupling, a wide gap in r²SCAN of an oxide of Bi is typically within about 10% of the measured edge of absorption."]}, "run_times": {"this_property": ["r²SCAN single point with electric field gradients (68 atoms, 40 k-points, 800 eV cutoff): 98 s on 16 vCPUs (AMD EPYC).", "r²SCAN single point (68 atoms, 40 k-points): 49 s on 16 vCPUs (AMD EPYC).", "Together these used 39 vCPU-minutes."]}}